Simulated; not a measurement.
{"property": "binding energies and charge levels of a defect pair", "host": "rock-salt MgO", "formula": "MgO", "space_group": "Fm-3m", "defect": "Ti on a site of Mg next to a vacancy of O", "symbol": "Ti_Mg–v_O", "method": "The defects' values and the gaps are calculated by DFT, and not measured. The main ones are the hybrid HSE06's, with PBE0's and r²SCAN's beside them where those were obtained. The program is the DFT code, a plane-wave PAW code, at 420 eV, with one mean-value k-point in each supercell. In every functional the cell is held at r²SCAN's lattice, and the host's sites and the distances between them are r²SCAN's. At each charge r²SCAN relaxed many starts in the small cell (sites, bonds made or broken, spins and random moves), and the best of those in the main cell. HSE06 then relaxed the best few at the charges that might be stable, with further starts where a carrier might settle on one atom. PBE0, whose gap is wider, relaxed HSE06's lowest states again. Charged cells have Kumagai and Oba's correction (Phys. Rev. B 89, 195205), by our own code, with the static permittivity. Band edges are the perfect crystal's in the same functional, a hybrid's from a coarse mesh plus r²SCAN's change to a fine one, and they aren't shifted to the measured gap. As a check of the size, r²SCAN's lowest structures were relaxed again in the large cell. There is no spin–orbit coupling, dispersion term or vibrational energy. Each run's spin is collinear and fixed. Open shells with no net spin were tried only on dangling bonds in a covalent crystal, or where some moments had turned over by themselves. Holes on separate anions were mostly tried only with parallel spins, so their net spin is undecided.", "known_error": "Against 60 measured levels of pairs, most of them in Si and none a deep one in an oxide, this method's HSE06 missed by 0.09 eV on average and by at most 0.42, so close levels or spins may be in the wrong order, and 14 of the 60 came out metastable or at or beyond a band's edge. Against 18 measured binding energies HSE06 missed by 0.21 eV on average and by at most 0.74, nearly always binding too strongly. Other functionals' values weren't checked against measurements. Levels in wide-gap oxides and nitrides are probably less sure, since they move with the share of exact exchange. The large cell moved about 95% of r²SCAN's levels and bindings by 0.09 eV or less, though it tends to move a layered host's further. Searching 61 defects again, with three times the random moves, found a lower state in HSE06 for 5 of them, by 0.2 to 0.5 eV, and at 7 of 183 stable charges.", "definitions": "The two parts are nearest neighbours of their kinds of site, and an interstitial lies beside its partner or on an atom beside it. A binding energy is the separate parts' energy less the pair's, so it's positive where they attract. At a fixed charge the parts share it in the cheapest way that their counted states allow, which may leave a hole (h⁺) or an electron (e⁻) to the crystal. At a given Fermi level each has its own stable charge, and electrons come and go at that level. A neutral defect is the lowest of its neutral state and its charged ones with their carriers given to the crystal, at the band's edge or self-trapped. Each charge has the lowest sites, shape and spin that were found for it, so a level may join states on unlike sites. Levels are thermodynamic. Stable charges, structures and unlabelled values are HSE06's. A level at or just beyond an edge is of a localised state, and may lie inside the real gap, above all where HSE06's is too narrow. Another functional's values are for the same charges, from its own valence band, and may lie outside its own gap. They're left out where no such state was obtained in it, or its lowest isn't counted. A state isn't counted if a carrier has over 30% of its weight spread on the far half of the atoms, so shallow, hydrogen-like levels are missing, and such a donor or acceptor shows as charged across the gap. Nor is one in which the host breaks down at an extreme charge, by joining its anions with more holes than the parts bring or by further atoms leaving their sites, though most that have a milder charge's shape do count, as do most pairs with v_O at +2. Such states weren't searched in full. A state's energy is its cell's less the perfect cell's, with its electrons exchanged at the valence band's top and no reservoir for its atoms. Its nearest atoms are in Å from its middle. An atom's moment is the spin in its share of the cell, which can be a neighbour's dangling bond's. A small v is a vacancy.", "notes_with_values_in_HSE06_unless_they_name_another_method": ["Some of these results are doubtful; see the notes after them."], "band_gap_eV": {"HSE06": 6.54, "PBE0": 7.28, "r2SCAN": 5.68}, "binding_energies": {"at_fixed_charge": [{"reaction": "Ti_Mg(+2) + v_O(+2) → Ti_Mg–v_O(+4)", "binding_eV": {"HSE06": -1.92, "PBE0": -1.92, "r2SCAN": -1.95, "r2SCAN_in_the_large_cell": -1.93}}, {"reaction": "Ti_Mg(+2) + v_O(+1) → Ti_Mg–v_O(+3)", "binding_eV": {"HSE06": -0.94, "PBE0": -0.94, "r2SCAN": -0.95, "r2SCAN_in_the_large_cell": -0.92}}, {"reaction": "Ti_Mg(+1) + v_O(+1) → Ti_Mg–v_O(+2)", "binding_eV": {"HSE06": -0.37, "PBE0": -0.37, "r2SCAN": -0.12, "r2SCAN_in_the_large_cell": -0.13}}, {"reaction": "Ti_Mg(+1) + v_O(0) → Ti_Mg–v_O(+1)", "binding_eV": {"HSE06": 0.25, "PBE0": 0.25, "r2SCAN": 0.33, "r2SCAN_in_the_large_cell": 0.33}}, {"reaction": "Ti_Mg(0) + v_O(0) → Ti_Mg–v_O(0)", "binding_eV": {"HSE06": 0.59, "PBE0": 0.59, "r2SCAN": 0.72, "r2SCAN_in_the_large_cell": 0.72}}, {"reaction": "Ti_Mg(0) + v_O(0) + e⁻ → Ti_Mg–v_O(-1)", "binding_eV": {"HSE06": 0.85}}], "by_fermi_level_in_HSE06": [{"fermi_level": "the valence band's top", "reaction": "Ti_Mg(+2) + v_O(+2) → Ti_Mg–v_O(+4)", "binding_eV": {"HSE06": -1.92}}, {"fermi_level": "mid-gap", "reaction": "Ti_Mg(+1) + v_O(+1) + e⁻ → Ti_Mg–v_O(+1)", "binding_eV": {"HSE06": -0.25}}, {"fermi_level": "the conduction band's bottom", "reaction": "Ti_Mg(0) + v_O(0) + e⁻ → Ti_Mg–v_O(-1)", "binding_eV": {"HSE06": 0.85}}], "between_neutral_defects_in_HSE06": {"binding_eV": {"HSE06": 0.59}, "with_their_carriers_in_the_crystal": []}, "further_apart_in_r2SCAN": {"charge": 4, "about": "Some pairings beyond nearest neighbours, on the nearest pair's kinds of site, each relaxed once at its spin, with no search. A negative energy means that it's bound more strongly.", "pairings": [{"sites_apart_Å": 3.64, "energy_above_the_nearest_pair_eV": {"r2SCAN": -0.58}}, {"sites_apart_Å": 4.7, "energy_above_the_nearest_pair_eV": {"r2SCAN": -0.71}}]}}, "stable_charges_in_HSE06": [4, 3, 2, 1, 0, -1], "charge_transition_levels": [{"transition": "(+4/+3)", "above_valence_band_eV": {"HSE06": 1.58, "PBE0": 1.95, "r2SCAN": 0.75, "r2SCAN_in_the_large_cell": 0.79}, "below_conduction_band_in_HSE06_eV": 4.96}, {"transition": "(+3/+2)", "above_valence_band_eV": {"HSE06": 2.51, "PBE0": 2.88, "r2SCAN": 1.78, "r2SCAN_in_the_large_cell": 1.81}, "below_conduction_band_in_HSE06_eV": 4.04}, {"transition": "(+2/+1)", "above_valence_band_eV": {"HSE06": 3.16, "PBE0": 3.53, "r2SCAN": 2.62, "r2SCAN_in_the_large_cell": 2.64}, "below_conduction_band_in_HSE06_eV": 3.38}, {"transition": "(+1/0)", "above_valence_band_eV": {"HSE06": 4.61, "PBE0": 4.99, "r2SCAN": 3.84, "r2SCAN_in_the_large_cell": 3.84}, "below_conduction_band_in_HSE06_eV": 1.93}, {"transition": "(0/-1)", "above_valence_band_eV": {"HSE06": 6.28, "PBE0": 6.67, "r2SCAN": 5.4, "r2SCAN_in_the_large_cell": 5.4}, "below_conduction_band_in_HSE06_eV": 0.26}], "parts_alone": {"Ti_Mg": {"stable_charges_in_HSE06": [2, 1, 0], "charge_transition_levels": [{"transition": "(+2/+1)", "above_valence_band_eV": {"HSE06": 3.08, "PBE0": 3.45, "r2SCAN": 2.6, "r2SCAN_in_the_large_cell": 2.61}, "below_conduction_band_in_HSE06_eV": 3.46}, {"transition": "(+1/0)", "above_valence_band_eV": {"HSE06": 4.95, "PBE0": 5.34, "r2SCAN": 4.23, "r2SCAN_in_the_large_cell": 4.23}, "below_conduction_band_in_HSE06_eV": 1.59}]}, "v_O": {"stable_charges_in_HSE06": [2, 1, 0], "charge_transition_levels": [{"transition": "(+2/+1)", "above_valence_band_eV": {"HSE06": 2.56, "PBE0": 2.93, "r2SCAN": 1.76, "r2SCAN_in_the_large_cell": 1.79}, "below_conduction_band_in_HSE06_eV": 3.98}, {"transition": "(+1/0)", "above_valence_band_eV": {"HSE06": 3.78, "PBE0": 4.15, "r2SCAN": 3.08, "r2SCAN_in_the_large_cell": 3.1}, "below_conduction_band_in_HSE06_eV": 2.76}]}}, "states": [{"method": "HSE06", "charge": 4, "stable_for_fermi_levels_eV": [0.0, 1.58], "net_spin_μB": 0, "structure": "One Ti lies on a 6-fold site of Mg, with 5 O at 1.79 to 1.93 Å. A 6-fold site of O is empty, 2.37 Å from the Ti.", "energy_eV": {"HSE06": -14.426}, "of_which_Kumagai_Oba_correction_eV": 2.897, "nearest_atoms": ["Ti 0.00 -1.19 0.00", "O 0.00 -2.97 0.00", "O -1.90 -0.86 0.00", "O 0.00 -0.86 -1.90", "O 0.00 -0.86 1.90", "O 1.90 -0.86 0.00", "Mg 0.00 1.24 2.30", "Mg -2.30 1.24 0.00", "Mg 0.00 1.24 -2.30", "Mg 2.30 1.24 0.00", "Mg 0.00 3.51 0.00", "O -2.03 1.18 2.03", "O -2.03 1.18 -2.03", "O 2.03 1.18 2.03", "O 2.03 1.18 -2.03", "O 0.00 3.25 -2.05", "O -2.05 3.25 0.00", "O 0.00 3.25 2.05", "O 2.05 3.25 0.00", "Mg 2.20 -3.11 0.00", "Mg -2.20 -3.11 0.00", "Mg 0.00 -3.11 2.20", "Mg 0.00 -3.11 -2.20"]}, {"method": "HSE06", "charge": 3, "stable_for_fermi_levels_eV": [1.58, 2.51], "net_spin_μB": 1, "structure": "One Ti lies on a 6-fold site of Mg, with 5 O at 1.88 to 1.95 Å. A 6-fold site of O is empty, 2.25 Å from the Ti. Its largest moments, in μB, are 0.27 on Ti, 0.10 on Mg, 0.10 on Mg, 0.10 on Mg and 0.10 on Mg.", "energy_eV": {"HSE06": -12.845}, "of_which_Kumagai_Oba_correction_eV": 1.648, "nearest_atoms": ["Ti 0.00 0.00 -1.12", "O 0.00 0.00 -3.00", "O -1.94 0.00 -0.95", "O 0.00 -1.95 -0.95", "O 0.00 1.95 -0.95", "O 1.95 0.00 -0.95", "Mg -2.22 0.00 1.16", "Mg 2.22 0.00 1.16", "Mg 0.00 2.23 1.16", "Mg 0.00 -2.23 1.16", "Mg 0.00 0.00 3.38", "O -2.06 2.07 1.11", "O -2.06 -2.07 1.11", "O 2.06 -2.07 1.11", "O 2.06 2.07 1.11", "O 2.07 0.00 3.20", "O -2.07 0.00 3.20", "O 0.00 2.07 3.20", "O 0.00 -2.07 3.20"]}, {"method": "HSE06", "charge": 2, "stable_for_fermi_levels_eV": [2.51, 3.16], "net_spin_μB": 0, "structure": "One Ti lies on a 6-fold site of Mg, with 5 O at 1.96 to 2.06 Å. A 6-fold site of O is empty, 2.11 Å from the Ti.", "energy_eV": {"HSE06": -10.34}, "of_which_Kumagai_Oba_correction_eV": 0.741, "nearest_atoms": ["Ti 0.00 1.06 0.00", "O -1.96 1.04 0.00", "O 0.00 1.04 1.97", "O 0.00 1.04 -1.97", "O 1.97 1.04 0.00", "O 0.00 3.12 0.00", "Mg 2.15 -1.10 0.00", "Mg 0.00 -1.10 -2.16", "Mg 0.00 -1.10 2.15", "Mg -2.15 -1.10 0.00", "Mg 0.00 -3.26 0.00"], "next_state_found": {"method": "HSE06", "higher_by_eV": {"HSE06": 0.05}, "net_spin_μB": 2, "structure": "One Ti lies on a 6-fold site of Mg, with 5 O at 1.99 to 2.09 Å. A 6-fold site of O is empty, 2.14 Å from the Ti. Its largest moments, in μB, are 1.11 on Ti, 0.12 on Mg, 0.12 on Mg, 0.11 on Mg and 0.11 on Mg."}}, {"method": "HSE06", "charge": 1, "stable_for_fermi_levels_eV": [3.16, 4.61], "net_spin_μB": 1, "structure": "One Ti lies on a 6-fold site of Mg, with 5 O at 2.01 to 2.13 Å. A 6-fold site of O is empty, 2.07 Å from the Ti. Its largest moments, in μB, are 0.91 on Ti.", "energy_eV": {"HSE06": -7.182}, "of_which_Kumagai_Oba_correction_eV": 0.196, "nearest_atoms": ["Ti 0.00 -1.04 0.00", "O -2.01 -1.06 0.00", "O 2.01 -1.06 0.00", "O 0.00 -1.08 -2.10", "O 0.00 -1.08 2.10", "O 0.00 -3.17 0.00", "Mg 2.13 1.07 0.00", "Mg -2.13 1.08 0.00", "Mg 0.00 1.05 2.14", "Mg 0.00 1.05 -2.14", "Mg 0.00 3.19 0.00"], "next_state_found": {"method": "HSE06", "higher_by_eV": {"HSE06": 0.84}, "net_spin_μB": 3, "structure": "One Ti lies on a 6-fold site of Mg, with 5 O at 2.13 to 2.23 Å. A 6-fold site of O is empty, 1.97 Å from the Ti. Its largest moments, in μB, are 1.82 on Ti, 0.15 on Mg, 0.15 on Mg, 0.15 on Mg, 0.15 on Mg and 0.10 on Mg."}}, {"method": "HSE06", "charge": 0, "stable_for_fermi_levels_eV": [4.61, 6.28], "net_spin_μB": 2, "structure": "One Ti lies on a 6-fold site of Mg, with 5 O at 2.14 to 2.27 Å. A 6-fold site of O is empty, 1.97 Å from the Ti. Its largest moments, in μB, are 1.64 on Ti.", "energy_eV": {"HSE06": -2.569}, "of_which_Kumagai_Oba_correction_eV": 0, "nearest_atoms": ["Ti 0.00 -0.98 0.00", "Mg 0.00 3.09 0.00", "Mg -2.12 0.99 0.00", "Mg 2.12 0.99 0.00", "Mg 0.00 0.99 2.12", "Mg 0.00 0.99 -2.12", "O 0.00 -1.13 2.14", "O -2.14 -1.13 0.00", "O 0.00 -1.13 -2.14", "O 2.14 -1.13 0.00", "O 0.00 -3.25 0.00"]}, {"method": "HSE06", "charge": -1, "stable_for_fermi_levels_eV": [6.28, 6.54], "net_spin_μB": 3, "structure": "One Ti lies on a 6-fold site of Mg, with 5 O at 2.24 to 2.36 Å and 4 Mg at 2.80 to 2.81 Å. A 6-fold site of O is empty, 1.86 Å from the Ti. Its largest moments, in μB, are 2.16 on Ti, 0.10 on Mg, 0.10 on Mg, 0.10 on Mg and 0.10 on Mg.", "energy_eV": {"HSE06": 3.714}, "of_which_Kumagai_Oba_correction_eV": 0.166, "nearest_atoms": ["Ti 0.00 -0.93 0.00", "Mg 0.00 2.99 0.00", "Mg 0.00 0.91 2.11", "Mg -2.11 0.91 0.00", "Mg 2.11 0.91 0.00", "Mg 0.00 0.91 -2.11", "O 0.00 -1.20 -2.22", "O 0.00 -1.20 2.22", "O -2.22 -1.20 0.00", "O 2.22 -1.20 0.00", "O 0.00 -3.29 0.00"]}], "search": {"charges_tried": [-2, -1, 0, 1, 2, 3, 4, 5], "r2SCAN_relaxations_in_the_small_cell": 325, "r2SCAN_relaxations_in_the_main_cell": 18, "HSE06_relaxations": 8}, "host_crystal": {"lattice": "relaxed in r²SCAN", "primitive_cell_Å": ["2.1022 -2.1022 0.0000", "-2.1022 0.0000 -2.1022", "2.1022 2.1022 0.0000"], "atoms_Å": ["Mg 0.0000 0.0000 0.0000", "O 2.1022 0.0000 0.0000"], "static_permittivity_in_r2SCAN_xx_yy_zz": [9.8, 9.8, 9.8], "supercells": {"small": {"atoms": 78, "nearest_image_Å": 9.9}, "main": {"atoms": 160, "nearest_image_Å": 12.6, "matrix": [[1, 4, 5], [-1, -2, 3], [3, -2, -1]], "k_point": [0.23, -0.23, -0.25]}, "large": {"atoms": 350, "nearest_image_Å": 16}}}, "notes_on_the_results": {"notes_with_values_in_HSE06_unless_they_name_another_method": ["Ti_Mg–v_O(+4) has a charge correction of 2.9 eV, so its energy is less sure.", "Ti_Mg–v_O(+2) has another spin within 0.1 eV, so its spin is undecided."]}, "run_times": ["search of many r²SCAN relaxations, four at a time, in the small cell, 13 runs (77 to 78 atoms): 364 to 1,629 s each on 16 vCPUs (AMD EPYC).", "r²SCAN relaxation, in the main cell, 21 runs: 43 to 215 s each on 8 vCPUs (AMD EPYC, Intel Xeon).", "HSE06 band edges, in the primitive cell (2 atoms): 10 s on 32 vCPUs (AMD EPYC).", "r²SCAN band edges, in the primitive cell, 2 runs (2 atoms): 6 to 21 s each on 32 vCPUs (AMD EPYC).", "HSE06 relaxation, in the main cell, 9 runs: 5 to 12 s each on one H100.", "r²SCAN relaxation, in the large cell, 7 runs: 6 to 11 s each on one H100.", "PBE0 relaxation, in the main cell, 7 runs: 5 to 9 s each on one H100.", "PBE0 band edges, in the primitive cell (2 atoms): 7 s on 32 vCPUs (AMD EPYC)."]}